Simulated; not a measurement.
{"formula": "CsRbBiF6", "space_group": "P-31c", "property": "relaxed structure and formation energy", "method": {"name": "r²SCAN", "program": "dft", "known_error": "On oxides and halides in our tests, it missed measured formation enthalpies by 0.07 eV per atom and volumes by 1% on average. Its competing phases and elements may have used any of our builds. Put on one zero, their energies agreed within 0.13 meV per atom in nine of ten, but about one magnetic run in fifty ended in another state."}, "notes": ["A learned potential took the relaxation's first steps, and DFT finished it. No distortion of lower symmetry was looked for, except any that an order of spins or orbitals brings, so the crystal may be unstable against one.", "The values with spin–orbit coupling rest on a further run, with no atom moved and the spins started along c. All the others leave it out. In our tests on four compounds of Pb, formation energies lay 0.12 eV per atom below measured enthalpies on average without the coupling, and 0.03 below with it.", "Without spin–orbit coupling, which lowers free atoms of Tl, Pb, Bi and Po, the cohesive energy is too high.", "The formation energy is relative to bcc Cs, bcc Rb, rhombohedral Bi and F₂ molecules.", "Our list of phases has no other structure of this formula, so none was compared.", "Its gap is called direct or indirect in the zone of the magnetic cell, which is twice as large as the crystal's primitive cell and folds its bands.", "r²SCAN can choose the wrong magnetic order, or give one to a crystal that really has none."], "caution": "Some of these results are doubtful; see the notes after them.", "values": {"formation_energy_eV_per_atom": -2.602, "energy_above_hull_meV_per_atom": 74, "cohesive_energy_eV_per_atom": 3.6, "band_gap_eV": 0.67, "gap_is_direct": false, "least_direct_gap_eV": 0.68, "density_g_per_cm3": 4.08, "volume_Å3_per_atom": 24.51, "magnetic_order": "antiferromagnetic", "kind_of_order_is_decided_in_this_method": true, "net_moment_μB_per_formula_unit": 0.0, "formation_energy_with_spin_orbit_eV_per_atom": -2.54, "band_gap_with_spin_orbit_eV": 0.67, "dimensions_of_bonding": 3, "is_polar": false, "nearest_neighbours_Å": {"Bi–F": 2.14, "Rb–F": 2.83, "Cs–F": 3.01}, "neighbours": {"Cs": "6 F at 3.01 Å [CsF₆ octahedron, angles 83 to 97°]", "Rb": "6 F at 2.83 Å", "Bi": "6 F at 2.14 Å [BiF₆ octahedron, angles 86 to 93°]", "F": "1 Bi at 2.14 Å, 1 Rb at 2.83 Å and 1 Cs at 3.01 Å"}, "shortest_distances_of_other_pairs_Å": {"Rb–Bi": 3.98}, "lowest_mixture_of_other_formulas": [{"formula": "Cs3BiF8", "space_group": "P6_3mc", "share_of_atoms": 0.444, "formation_energy_eV_per_atom": -2.629, "structure_is_from": "Alexandria"}, {"formula": "RbBiF4", "space_group": "Pnma", "share_of_atoms": 0.333, "formation_energy_eV_per_atom": -2.774, "structure_is_by_analogy": true}, {"formula": "Rb3BiF8", "space_group": "P6_3mc", "share_of_atoms": 0.222, "formation_energy_eV_per_atom": -2.624, "structure_is_by_analogy": true}], "energy_above_that_mixture_meV_per_atom": 74}, "structure": {"cell": {"a": 6.892, "c": 10.724}, "sites": [["Cs", "2b", 0, 0, 0], ["Rb", "2c", "1/3", "2/3", 0.25], ["Bi", "2d", "2/3", "1/3", 0.25], ["F", "12i", 0.0721, 0.4092, 0.6404]], "relaxed_in": "r²SCAN", "before_relaxation": {"source": "a calculated one from the Alexandria database", "space_group": "P-31c", "cell": {"a": 7.011, "c": 10.543}, "sites": [["Cs", "2b", 0, 0, 0], ["Rb", "2c", "1/3", "2/3", 0.25], ["Bi", "2d", "2/3", "1/3", 0.25], ["F", "12i", 0.0718, 0.409, 0.6374]]}}, "notes_on_the_results": {"notes": ["The hull is built from a list of measured and predicted phases of these elements, in the same method. Most of those were relaxed by a learned potential and then loosely by DFT, which in a few left the potential's cell as it was. Unlike the crystal, the competing phases and elements weren't searched for opposed orders of spins that no one atom holds, which could lower some of them.", "Each spin is spread over several atoms or lies between them. The spin density's absolute value adds up to 1.11 μB per formula unit, and the moments within atomic spheres, without their signs, to 0.87. The state that counts as parallel spins has a net moment of 1.00 μB per formula unit.", "Spin–orbit coupling changes the gap by at most a third, and on average narrows the direct gaps by under a third of the least one, so the bands are taken not to be inverted by it. Its band edges weren't searched for again with spin–orbit coupling, so its gap with that may be too wide.", "Where a spin is spread over several atoms, as here, the gap in r²SCAN was typically about half of HSE06's in our tests.", "By the formula's charges, its Bi has a partly filled s shell, so in the real crystal those ions may split into two valences, and have no moments. In our tests the lowest forms of BaBiO₃, SrBiO₃ and BiO₂ had two Bi sites and no moments."]}, "run_times": {"relaxation_and_ground_state": ["The learned potential PET-MAD, first guess at the structure, which DFT may not use (18 atoms): 15 s on 4 vCPUs (Intel Xeon).", "r²SCAN single point, 5 runs (18 atoms): from 12 s (48 k-points, light settings) to 31 s (48 k-points, spin-polarised, light settings) on 4 vCPUs (Intel Xeon), summing to 1.9 min.", "r²SCAN single point, 5 runs: from 6 s (18 atoms, 245 k-points) to 21 s (36 atoms, 24 k-points, spin-polarised, light settings) on 16 vCPUs, summing to 71 s.", "r²SCAN relaxation (18 atoms, 48 k-points, spin-polarised, 12 steps): 28 s on 16 vCPUs (Intel Xeon).", "r²SCAN single point, 16 runs (spin-polarised): from 7 s (18 atoms, 18 k-points, light settings) to 6.0 min (36 atoms, 72 k-points) on 4 vCPUs, summing to 24 min.", "r²SCAN single point (36 atoms, 72 k-points, spin-polarised): 2.7 min on 16 vCPUs (Intel Xeon).", "r²SCAN single point with band energies, 2 runs (36 atoms, 72 k-points, spin-polarised): 56 s (bands at 21 k-points) and 4.0 min (bands at 72 k-points) on 16 vCPUs (Intel Xeon).", "r²SCAN single point with band energies (36 atoms, 16 k-points, bands at 13 k-points, spin-polarised): 3.1 min on 4 vCPUs (Intel Xeon).", "r²SCAN+SOC single point with band energies (36 atoms, 16 k-points, bands at 13 k-points): 19 min on 16 vCPUs (Intel Xeon).", "Together these used 9.4 vCPU-hours."]}}